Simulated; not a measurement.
{"formula": "CuGa2Te3I", "space_group": "Cm", "property": "Bader charges", "method": {"name": "r²SCAN+rVV10, with Bader's analysis of the density", "program": "our DFT code", "known_error": "In our tests on over 100 crystals, our DFT code's and VASP's mean charges of an element differed by 0.01 e in the median, and by about 0.3 e at most, in perchlorates, where our DFT code's match a calculation with all the electrons."}, "notes": ["Sites are numbered by element in the order of the structure's list, and are given only where an element's atoms differ by 0.05 e or more.", "A Bader charge is not an oxidation state: in a salt it's usually smaller, and in an alloy it also counts how the atoms share the space.", "Our own script averages the atoms' charges, and gives any maximum of the density on a bond between two like atoms of a non-metal or metalloid to those atoms.", "The values leave out spin–orbit coupling.", "The remaining notes are on the crystal's structure and ground state.", "r²SCAN binds monovalent Cu in halides too weakly against divalent Cu and the metal, by 0.3 to 0.5 eV for each Cu atom in our tests against measurement. So it makes the real CuCl, CuBr and CuI unstable, and halides with less Cu too stable.", "r²SCAN+rVV10 puts Cu's and Ag's filled d levels too high, so such a compound's gap is typically 0.6 to 1.1 eV too narrow, and can close.", "With spin–orbit coupling a gap in r²SCAN+rVV10 is usually too narrow, so it needn't be nearer the real one than the gap without."], "values": {"mean_charges_e": {"Cu": 0.24, "Ga": 0.72, "Te": -0.43, "I": -0.38}, "charges_of_unlike_sites_e": {"Ga1": 0.76, "Ga2": 0.67}, "mean_basin_volumes_Å3": {"Cu": 16.8, "Ga": 17.9, "Te": 38.6, "I": 43.3}}, "structure": {"cell": {"a": 13.91, "b": 4.183, "c": 7.371, "beta": 99.05}, "sites": [["Cu", "2a", 0, 0, 0], ["Ga", "2a", 0.2535, 0, 0.7362], ["Ga", "2a", 0.4999, 0, 0.4947], ["Te", "2a", 0.4435, 0, 0.8193], ["Te", "2a", 0.6932, 0, 0.5269], ["Te", "2a", 0.9327, 0, 0.3008], ["I", "2a", 0.1911, 0, 0.0491]], "relaxed_in": "r²SCAN+rVV10", "starting_structure": "a calculated one, made by putting other elements into a structure from the Materials Project or the Crystallography Open Database and relaxing it with the learned potential PET-OMat"}, "ground_state": {"method": "r²SCAN+rVV10", "program": "our DFT code", "energy_above_hull_meV_per_atom": 23, "magnetic_order": "none"}, "run_times": {"this_property": ["Our DFT code, r²SCAN+rVV10 single point with Bader charges (7 atoms, 200 k-points): 1.7 min on 4 vCPUs (Intel Xeon)."]}}